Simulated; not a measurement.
{"formula": "Li3Sr3Ni4N4", "space_group": "Immm", "property": "surface energy and work function", "of": {"face": "(0 0 1)", "termination": "Sr, with LiNi2N2 at 1.67 Å beneath it as cut"}, "method": {"name": "r²SCAN on a slab", "program": "dft", "known_error": "In our r²SCAN tests on four faces of Fe and Ni, work functions were 0.25 to 1.0 eV too low, and Fe's mean surface energy matched measurement; other magnets' are untested."}, "notes": ["The slab was started in the crystal's magnetic order, and no other was tried at the face.", "The surface stress is rough: in our test on one face of a metal, it went from 0.8 to 1.9 N/m with the mesh and the thickness.", "The cut breaks 14.3 Sr–Ni (3.22 Å) and 7.1 Sr–N (2.70 Å) bonds per nm², for the two new faces together.", "The slab is bare and stoichiometric. A learned potential (PET-OMat) chose its cut and starting positions, from which r²SCAN relaxed it. A reconstruction may have been missed, and no other thickness was tried."], "caution": "Some of these results are doubtful; see the notes after them.", "values": {"surface_energy_J_per_m2": 0.72, "work_function_eV": 2.5, "tensile_surface_stress_averaged_over_directions_N_per_m": 1.3, "outer_atoms_move_out_from_slab_middle_A": {"Sr": -0.08}}, "structure": {"cell": {"a": 4.014, "b": 6.988, "c": 16.68}, "sites": [["Li", "2a", 0, 0, 0], ["Li", "4j", 0.5, 0, 0.1159], ["Sr", "2c", 0.5, 0.5, 0], ["Sr", "4i", 0, 0, 0.2817], ["Ni", "8l", 0, 0.2502, 0.1196], ["N", "4i", 0, 0, 0.12], ["N", "4j", 0.5, 0, 0.3836]], "relaxed_in": "r²SCAN", "starting_structure": "a calculated one from the Materials Project", "slab": {"atoms": 56, "thickness_A": 16.7, "surface_cell": {"a": 8.03, "b": 8.06, "gamma": 119.9}}}, "ground_state": {"method": "r²SCAN", "program": "dft", "energy_above_hull_meV_per_atom": 0, "magnetic_order": "antiferromagnetic", "kind_of_order_is_decided_in_this_method": false}, "notes_on_the_results": {"notes": ["Those differ slightly, which adds to the error of any difference between the runs, and can by itself fail a check.", "The remaining notes are on the crystal's structure and ground state.", "The magnetic order is undecided, since the lowest states are too close to rank with confidence. DFT often gives a metal weak moments that the real one lacks, so this one's may not be real."]}, "run_times": {"this_property": ["The learned potential PET-OMat, first guess at the structure, which DFT may not use (28 atoms): 13 s on 4 vCPUs (AMD EPYC).", "The learned potential PET-OMat, screening and relaxations of candidate slabs, 5 runs: from 10 s (at most 96 atoms) to 7.2 min (at most 96 atoms, 8 faces) on 16 vCPUs (AMD EPYC), summing to 18 min.", "r²SCAN relaxation in a fixed cell, 2 runs (spin-polarised, cell with vacuum): 2.6 min (56 atoms, 25 k-points, 4 steps) and 39 min (84 atoms, 12 k-points, 5 steps) on 16 vCPUs (AMD EPYC).", "r²SCAN relaxation in a fixed cell (112 atoms, 12 k-points, spin-polarised, cell with vacuum, 7 steps): 37 min on 32 vCPUs (AMD EPYC).", "r²SCAN single point (56 atoms, 49 k-points, spin-polarised, cell with vacuum): 15 min on 16 vCPUs (AMD EPYC).", "r²SCAN single point, 7 runs (spin-polarised): from 2.6 min (28 atoms, 392 k-points) to 38 min (84 atoms, 24 k-points, cell with vacuum) on 16 vCPUs, summing to 1.7 h.", "r²SCAN relaxation in a fixed cell, with its SCF unconverged (84 atoms, 12 k-points, spin-polarised, cell with vacuum): 42 min on 16 vCPUs (AMD EPYC).", "r²SCAN relaxation in a fixed cell, 2 runs (12 k-points, spin-polarised, cell with vacuum): 2.1 h (112 atoms, 7 steps) and 3.9 h (84 atoms, 6 steps) on 32 vCPUs.", "Together these used 269 vCPU-hours.", "These runs were for 5 cuts of its faces together."]}}